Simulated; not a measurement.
{"formula": "Ba3CuTa2O9", "space_group": "C2/m", "property": "relaxed structure and formation energy", "method": {"name": "r²SCAN+U (U = 3 eV on Cu)", "program": "dft", "known_error": "On oxides, oxysalts and halides of mono- and divalent Cu in our tests, each left out of the fit of its elements' energies, it missed measured formation enthalpies by 0.02 eV per atom on average. Its competing phases and elements may have used one too. Put on one zero, their energies agreed within 0.13 meV per atom in nine of ten, but about one magnetic run in fifty ended in another state."}, "notes": ["A learned potential took the relaxation's first steps, and DFT finished it. No distortion of lower symmetry was looked for, except any that an order of spins or orbitals brings, so the crystal may be unstable against one.", "The values with spin–orbit coupling rest on a further run, with no atom moved and the spins started along c. All the others leave it out.", "The hull is built from a list of measured and predicted phases of these elements, in the same method. Most of those were relaxed by a learned potential and then loosely by DFT, which in a few left the potential's cell as it was.", "The energies of the metals with a U, and of O₂, F₂ and Cl₂, each have a shift that is fitted to measured formation enthalpies.", "A label such as Ba1 counts that element's sites, in the structure's order.", "The formation energy is relative to bcc Ba, Cu's fitted energy, bcc Ta and O₂'s fitted energy.", "Our list of phases has no other structure of this formula, so none was compared.", "Its gap is called direct or indirect in the zone of the magnetic cell, which is twice as large as the crystal's primitive cell and folds its bands.", "In our tests on ten oxides and oxychlorides of divalent Cu, the gap in r²SCAN with a U missed measured ones by 0.4 eV on average, and was from 1.0 too narrow to 0.4 too wide.", "r²SCAN+U can choose the wrong magnetic order, or give one to a crystal that really has none.", "With a U, an order of the d orbitals can distort a crystal far more than it really does."], "caution": "Some of these results are doubtful; see the notes after them.", "values": {"formation_energy_eV_per_atom": -3.06, "energy_above_hull_meV_per_atom": 0, "band_gap_eV": 2.29, "gap_is_direct": false, "least_direct_gap_eV": 2.32, "density_g_per_cm3": 7.9, "volume_Å3_per_atom": 13.75, "magnetic_order": "antiferromagnetic", "kind_of_order_is_decided_in_this_method": true, "net_moment_μB_per_formula_unit": 0.0, "formation_energy_with_spin_orbit_eV_per_atom": -3.059, "band_gap_with_spin_orbit_eV": 2.29, "dimensions_of_bonding": 3, "is_polar": false, "nearest_neighbours_Å": {"Ta–O": 1.9, "Cu–O": 2.02, "Ba–O": 2.76}, "neighbours": {"Ba1": "12 O at 2.84 to 2.92 Å [BaO₁₂ cuboctahedron]", "Ba2": "12 O at 2.76 to 2.99 Å [BaO₁₂ cuboctahedron]", "Cu": "6 O (4 at 2.02 and 2 at 2.39 Å) [CuO₆ octahedron, uneven bonds]", "Ta": "6 O at 1.90 to 2.13 Å [TaO₆ octahedron, uneven bonds, angles 87 to 93°]", "O1 and O2": "2 Ta at 2.06 to 2.13 Å (180° apart) and 4 Ba at 2.84 to 2.96 Å", "O3": "1 Ta at 1.90 Å, 1 Cu at 2.39 Å (Ta–O–Cu 180°) and 4 Ba (1 at 2.76, 2 at 2.85 and 1 at 2.89 Å)", "O4": "1 Ta at 1.94 Å, 1 Cu at 2.02 Å (Ta–O–Cu 175°) and 4 Ba at 2.87 to 2.99 Å"}, "shortest_distances_of_other_pairs_Å": {"Ba–Ta": 3.47, "Ba–Cu": 3.5, "Ba–Ba": 3.95, "Cu–Ta": 3.95}, "lowest_mixture_of_other_formulas": [{"formula": "Ba5Ta4O15", "space_group": "P-3m1", "share_of_atoms": 0.8, "formation_energy_eV_per_atom": -3.408, "structure_is_from": "the Materials Project"}, {"formula": "BaCuO2", "space_group": "Cmcm", "share_of_atoms": 0.133, "formation_energy_eV_per_atom": -1.914, "structure_is_from": "the Materials Project"}, {"formula": "CuO", "space_group": "C2/c", "share_of_atoms": 0.067, "formation_energy_eV_per_atom": -0.813, "structure_is_from": "the Materials Project"}], "energy_above_that_mixture_meV_per_atom": -25}, "structure": {"cell": {"a": 10.224, "b": 5.67, "c": 7.13, "beta": 93.6}, "sites": [["Ba", "2a", 0, 0, 0], ["Ba", "4i", 0.3307, 0, 0.6613], ["Cu", "2c", 0, 0, 0.5], ["Ta", "4i", 0.3385, 0, 0.1754], ["O", "2b", 0, 0.5, 0], ["O", "4e", 0.25, 0.25, 0], ["O", "4i", 0.1886, 0, 0.3189], ["O", "8j", 0.0766, 0.2514, 0.6749]], "relaxed_in": "r²SCAN+U (U = 3 eV on Cu)", "before_relaxation": {"source": "a calculated one from the Open Quantum Materials Database", "space_group": "P-3m1", "cell": {"a": 5.775, "c": 7.104}, "sites": [["Ba", "1a", 0, 0, 0], ["Ba", "2d", "1/3", "2/3", 0.3387], ["Cu", "1b", 0, 0, 0.5], ["Ta", "2d", "1/3", "2/3", 0.8238], ["O", "3e", 0.5, 0, 0], ["O", "6i", 0.1712, 0.8288, 0.675]]}}, "notes_on_the_results": {"notes": ["The crystal's relaxation began in space group P-3m1 with 15 atoms in the primitive cell, and didn't keep that symmetry.", "The relaxed crystal is itself among the listed phases, one from our own calculations.", "Occupations of the d shells' natural orbitals, out of 1 for each spin, with U = 3 eV on Cu: Cu, majority 1.00 × 3, 0.99 × 2 and minority 1.00 × 3, 0.99, 0.29.", "The electrons with a U may settle in several states, and this is the lowest that a search found in this cell. The orbitals with a U have less symmetry than the starting structure, and the atoms were free to follow."]}, "run_times": {"relaxation_and_ground_state": ["The learned potential PET-MAD, first guess at the structure, which DFT may not use (15 atoms): 12 s on 4 vCPUs (AMD EPYC).", "r²SCAN+U single point (15 atoms, 4×4×4 k-mesh, spin-polarised): 28 s on 4 vCPUs (AMD EPYC).", "r²SCAN+U search for the lowest filling of the orbitals, 3 runs (spin-polarised, light settings): from 17 s (30 atoms, 8 k-points) to 1.8 min (15 atoms, 18 k-points) on 4 vCPUs (AMD EPYC), summing to 2.9 min.", "r²SCAN+U single point, 14 runs: from 11 s (15 atoms, 48 k-points, light settings) to 38 s (15 atoms, 4×4×4 k-mesh, spin-polarised) on 4 vCPUs (AMD EPYC), summing to 5.4 min.", "r²SCAN+U single point, 7 runs (spin-polarised): from 10 s (30 atoms, 25 k-points, light settings) to 24 s (30 atoms, 120 k-points) on 16 vCPUs (AMD EPYC), summing to 1.7 min.", "r²SCAN+U relaxation, 2 runs (15 atoms, spin-polarised): 14 s (48 k-points, 6 steps) and 21 s (4×4×4 k-mesh, 7 steps) on 16 vCPUs (AMD EPYC).", "r²SCAN+U single point with band energies, 3 runs (30 atoms, spin-polarised): from 16 s (18 k-points, bands at 15 k-points) to 57 s (120 k-points, bands at 73 k-points) on 16 vCPUs (AMD EPYC), summing to 1.9 min.", "r²SCAN+U+SOC single point with band energies (30 atoms, 18 k-points, bands at 15 k-points): 3.7 min on 16 vCPUs (AMD EPYC).", "Together these used 2.7 vCPU-hours."]}}